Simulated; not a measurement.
{"formula": "ZnInF4", "space_group": "P1", "property": "band gap", "method": {"name": "HSE06, without phonons or spin–orbit coupling, but for the values that name the coupling", "program": "dft", "known_error": "In our tests on 31 oxides and halides of Zn, Cd, Ga, In, Ge, Sn or Sb, HSE06's gap was nearly always narrower than the measured one, by 0.55 eV on average."}, "notes": ["Coordinates of k are in the reciprocal axes of the conventional cell."], "structure": {"cell": {"a": 4.912, "b": 4.984, "c": 6.751, "alpha": 110.52, "beta": 101.36, "gamma": 95.63}, "sites": [["Zn", "1a", 0, 0, 0], ["Zn", "1a", 0.4452, 0.4657, 0.9308], ["In", "1a", 0.2564, 0.7707, 0.4523], ["In", "1a", 0.7116, 0.1981, 0.5235], ["F", "1a", 0.087, 0.0814, 0.7273], ["F", "1a", 0.2542, 0.3908, 0.1688], ["F", "1a", 0.3207, 0.4876, 0.6249], ["F", "1a", 0.3525, 0.8372, 0.0688], ["F", "1a", 0.6556, 0.1571, 0.9277], ["F", "1a", 0.8235, 0.5838, 0.8335], ["F", "1a", 0.8379, 0.5246, 0.4128], ["F", "1a", 0.9407, 0.9585, 0.2827]], "relaxed_in": "r²SCAN", "starting_structure": "a calculated one from the Alexandria database"}, "values": {"band_gap_eV": 3.7, "gap_type": "indirect", "valence_top_at": "zone-boundary point k = (0.5, 0.5, −0.5)", "conduction_bottom_at": "zone-boundary point k = (0.5, 0, 0)", "least_direct_gap_eV": 4.0, "least_direct_gap_at": "zone-boundary point k = (0.5, 0, 0)", "band_gap_with_spin_orbit_eV": 3.71}, "ground_state": {"method": "r²SCAN", "program": "dft", "energy_above_hull_meV_per_atom": 54, "band_gap_eV": 3.0, "magnetic_order": "none"}, "notes_on_the_results": {"notes": ["The gap with spin–orbit coupling is HSE06's, plus the 0.01 eV that the coupling adds to the gap in r²SCAN on this structure."]}, "run_times": {"this_property": ["HSE06 single point with band energies (12 atoms, 45 k-points, bands at 6 k-points): 21 s on 16 vCPUs (AMD EPYC).", "r²SCAN+SOC single point with band energies (12 atoms, 72 k-points, with a search for the band edges over many further k-points): 31 s on 16 vCPUs (AMD EPYC).", "Together these used 14 vCPU-minutes.", "Of these, the runs added for a study of the band edges with spin–orbit coupling (methods run: r²SCAN+SOC) used 8.3 vCPU-minutes.", "A calculation may also rest on runs that weren't added for it."]}}